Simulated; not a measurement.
{"material": "Pd₂In₃ with Co on 2 of 8 Pd sites", "family": "alloyed compounds of solder joints and wire bonds", "design": {"compound": "Pd2In3", "pad_additive": "Co", "pad_percent": 30, "solder_additive": "none", "solder_percent": 20}, "formula": "Pd3CoIn6", "started_from": "a structure of the plain compound from a list of calculated crystals, which a learned potential may have relaxed", "space_group_of_that_start": "P-3m1", "method": "r²SCAN, at 0 K, with the cell and atoms relaxed and without spin–orbit coupling", "check_against_measurements": {"summary": "For plain compounds the change of volume passed its check against diffraction, where differences between two missed by 1.6 percentage points (root mean square, 106 crystals), or 2.1 for those of Fe and Co (19). So did an additive's effect on it in alloys without Fe or Co, missing by 0.8 in 10 series. The heat was compared with calorimetry on 52 crystals, and on 11 additions, whose effects it missed by 3.7 kJ for each mole of atoms, against a bar of 2.5, and the energy above rivals is unchecked.", "properties": {"change of volume": {"bar": "missed, with an error in an additive's effect of 1.01 percentage points in alloys with Fe or Co, the only ones that missed, against a bar of 1 and 1.7 for predicting no change", "least_change_taken_as_resolved": "2.2 percentage points"}, "heat of reaction": {"bar": "missed, with an error in a change of 11 kJ for each mole of atoms, against a bar of 8 and 27 for predicting no change", "least_change_taken_as_resolved": "11.1 kJ/mol of atoms"}}}, "warnings": "The compound is in the lowest of the ordered structures that were tried, which isn't always the one that is known, and it may form only when hot or under pressure. Most measured compounds of Cu, Ni, Fe and Co give out more heat than is calculated, so a positive heat needn't mean that one doesn't form. The rivals are the elements and a list of binary compounds, calculated in the same way, with no solid solutions or ternary compounds. Phonons aren't tested.", "volume_change_on_forming_from_the_solid_elements_percent": -8.72, "heat_of_formation_kJ_per_mole_of_atoms": -37.81, "energy_above_its_rivals_kJ_per_mole_of_atoms": 5.29, "rivals_lowest_mixture_by_shares_of_the_atoms": {"Co": 0.1, "Pd2In3": 0.3, "Pd3In7": 0.6}, "largest_move_of_an_atom_on_relaxing_angstrom": 0.07, "largest_strain_of_the_cells_shape_percent": 0.3, "passes_the_test_of_stability": false, "test_of_stability": "On relaxing, no atom moves by over 0.6 Å and the cell's shape strains by at most 12%. The crystal also lies at most 5 kJ for each mole of atoms above its rivals, or, if the compound without additives already lies above its own rivals, at most 5 kJ more than that.", "volume_cubic_angstrom_per_atom": 19.445, "density_g_per_cm3": 9.113, "structure_before_relaxing": {"cell_angstrom": [[7.0943, 0.0, 0.0], [2.798, 6.5192, 0.0], [2.8642, 1.8875, 8.3373]], "symbols": ["In", "In", "In", "Co", "Pd", "In", "In", "In", "Pd", "Pd", "In", "In", "In", "Pd", "Co", "In", "In", "In", "Pd", "Pd"], "fractional_positions": [[0.75, 0.75, 0.375], [0.59466, 0.26132, 0.786], [0.90534, 0.23868, 0.464], [0.84231, 0.50898, 0.66218], [0.65769, 0.99102, 0.58782], [0.75, 0.75, 0.875], [0.59466, 0.26132, 0.286], [0.90534, 0.23868, 0.964], [0.84231, 0.50898, 0.16218], [0.65769, 0.99102, 0.08782], [0.25, 0.25, 0.125], [0.09466, 0.76132, 0.536], [0.40534, 0.73868, 0.214], [0.34231, 0.00898, 0.41218], [0.15769, 0.49102, 0.33782], [0.25, 0.25, 0.625], [0.09466, 0.76132, 0.036], [0.40534, 0.73868, 0.714], [0.34231, 0.00898, 0.91218], [0.15769, 0.49102, 0.83782]]}, "structure_after_relaxing": {"cell_angstrom": [[7.1218, -0.009, 0.0125], [2.8007, 6.5395, -0.0012], [2.8876, 1.883, 8.3493]], "symbols": ["In", "In", "In", "Co", "Pd", "In", "In", "In", "Pd", "Pd", "In", "In", "In", "Pd", "Co", "In", "In", "In", "Pd", "Pd"], "fractional_positions": [[0.75541, 0.74324, 0.37938], [0.60106, 0.26673, 0.78304], [0.90917, 0.24473, 0.46497], [0.84916, 0.50967, 0.66022], [0.65702, 0.99803, 0.5861], [0.74823, 0.74366, 0.87195], [0.58647, 0.26332, 0.28658], [0.90485, 0.24145, 0.95729], [0.84003, 0.50737, 0.162], [0.65875, 0.98503, 0.08829], [0.25177, 0.25634, 0.12805], [0.09083, 0.75527, 0.53503], [0.39894, 0.73327, 0.21696], [0.34298, 0.00197, 0.4139], [0.15084, 0.49033, 0.33978], [0.24459, 0.25676, 0.62062], [0.09515, 0.75855, 0.04271], [0.41353, 0.73668, 0.71342], [0.34125, 0.01497, 0.91171], [0.15997, 0.49263, 0.838]]}, "additives_sites": "One ordered arrangement, the lowest that the learned potential PET-MAD found on relaxing candidates. It also gave the starting volume.", "moments_from_a_parallel_start_bohr_magnetons": [-0.02, -0.01, -0.01, 1.24, 0.0, -0.01, -0.01, -0.01, -0.03, -0.0, -0.01, -0.01, -0.01, 0.0, 1.24, -0.02, -0.01, -0.01, -0.0, -0.03], "unused_percentage": "Where the design's additive is \"none\", nothing is added, and the percentage beside it has no effect.", "run_times": ["search of arrangements with the learned potential PET-MAD (20 atoms): 31 s on 16 vCPUs (AMD EPYC).", "r²SCAN relaxation of the cell (20 atoms): 4,182 s on 16 vCPUs (Intel Xeon).", "r²SCAN relaxation of the cell (20 atoms): 5,953 s on 60 vCPUs (Intel Xeon)."]}